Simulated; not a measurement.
{"formula": "Rb2AgPdF6", "space_group": "Fm-3m", "property": "Bader charges", "method": {"name": "r²SCAN, with Bader's analysis of the density", "program": "our DFT code", "known_error": "In our tests on over 100 crystals, our DFT code's and VASP's mean charges of an element differed by 0.01 e in the median, and by about 0.3 e at most, in perchlorates, where our DFT code's match a calculation with all the electrons."}, "notes": ["A Bader charge is not an oxidation state: in a salt it's usually smaller, and in an alloy it also counts how the atoms share the space.", "Our own script averages the atoms' charges, and gives any maximum of the density on a bond between two like atoms of a non-metal or metalloid to those atoms.", "Electrons between the atoms, as in an electride, count as an atom's unless the density has a maximum there.", "The remaining notes are on the crystal's structure and ground state.", "Without a U, r²SCAN can turn an insulating oxide or halide with moments into a metal.", "r²SCAN can give a metal moments that are too large, or that the real one lacks, and can choose the wrong order."], "caution": "The crystal's structure or ground state is in some doubt; see the notes after the results.", "structure": {"cell": {"a": 8.675}, "sites": [["Rb", "8c", 0.25, 0.25, 0.25], ["Ag", "4a", 0, 0, 0], ["Pd", "4b", 0.5, 0.5, 0.5], ["F", "24e", 0.2616, 0, 0]], "relaxed_in": "r²SCAN", "starting_structure": "a calculated one from the Materials Project"}, "values": {"mean_charges_e": {"Rb": 0.92, "Ag": 1.0, "Pd": 1.44, "F": -0.71}, "mean_basin_volumes_Å3": {"Rb": 24.6, "Ag": 15.9, "Pd": 12.7, "F": 14.2}}, "ground_state": {"method": "r²SCAN", "program": "our DFT code", "energy_above_hull_meV_per_atom": 0, "magnetic_order": "ferromagnetic"}, "notes_on_the_results": {"notes": ["The remaining notes are on the crystal's structure and ground state.", "The Pd ions lie on a symmetry axis and, by a rough count from the net moment, may have their d level partly filled. Uniform strains that split it led to no clearly lower state, but no run started from a Jahn–Teller distortion that alternates from ion to ion. So r²SCAN could have missed a gap that needs such a distortion, or an order of the orbitals or charges."]}, "run_times": {"this_property": ["Our DFT code, r²SCAN single point with Bader charges (10 atoms, 8×8×8 k-mesh, spin-polarised): 45 s on 4 vCPUs (Intel Xeon)."]}}